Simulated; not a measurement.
{"formula": "C4H4N4O2Zn", "space_group": "P2_1/c", "property": "refractive index and optical absorption", "method": {"name": "r²SCAN+rVV10 by independent particles, moved to HSE06's gap, without excitons, local fields, phonons or spin–orbit coupling", "program": "dft", "known_error": "In our tests on 54 crystals with direct gaps over 1.2 eV, it missed the refractive index measured below the gap by 3% on average, while Abbe numbers were about a quarter too high, and absorption near the edge was often only half the measured."}, "notes": ["Local fields, which are strong in a molecule or a molecular ion, would lower the index most along its bonds, and can halve the birefringence, though they hardly changed a carbonate's.", "The onsets share the error of HSE06's gap. In our tests on 19 crystals other than halides to which it gave over 6 eV, HSE06 missed the measured gap, mostly an edge of absorption, by 0.65 eV on average, and was usually too narrow.", "Coordinates of k are in the reciprocal axes of the conventional cell.", "The remaining notes are on the crystal's structure and ground state.", "The gap in r²SCAN+rVV10 is typically 20 to 30% too narrow, by our tests."], "caution": "The crystal's structure or ground state is in some doubt; see the notes after the results.", "structure": {"cell": {"a": 6.6, "b": 10.367, "c": 8.742, "beta": 100.56}, "sites": [["Zn", "4e", 0.2321, 0.2462, 0.2786], ["C", "4e", 0.0238, 0.5153, 0.7754], ["C", "4e", 0.1745, 0.5742, 0.9024], ["C", "4e", 0.3583, 0.6276, 0.8385], ["C", "4e", 0.4756, 0.1804, 0.5371], ["O", "4e", 0.3114, 0.2259, 0.5716], ["O", "4e", 0.4945, 0.1747, 0.3959], ["N", "4e", 0.0287, 0.1048, 0.2223], ["N", "4e", 0.132, 0.0779, 0.812], ["N", "4e", 0.1283, 0.6145, 0.4015], ["N", "4e", 0.224, 0.506, 0.4217], ["H", "4e", 0.1022, 0.6527, 0.956], ["H", "4e", 0.2252, 0.5027, 0.9926], ["H", "4e", 0.3103, 0.7039, 0.7534], ["H", "4e", 0.428, 0.5527, 0.7762]], "relaxed_in": "r²SCAN+rVV10", "starting_structure": "a measured one from the Crystallography Open Database"}, "values": {"refractive_index_at_long_wavelengths": 1.68, "electronic_permittivity": 2.84, "refractive_index_at_589_nm": 1.7, "refractive_index_at_589_nm_by_polarisation": {"at 37° from a": 1.63, "along b": 1.71, "at 47° from c": 1.76}, "birefringence_at_long_wavelengths": 0.124, "birefringence_at_589_nm": 0.13, "abbe_number": 53, "onset_of_direct_absorption_at_1_per_μm_eV": 6.92, "onset_above_band_gap_eV": 0.3, "onset_of_direct_absorption_at_10_per_μm_eV": 7.14, "direct_absorption_at_589_nm_per_μm": 0, "efficiency_of_an_ideal_solar_cell_0.5_μm_thick_by_direct_absorption_percent": 0.0}, "ground_state": {"method": "r²SCAN+rVV10", "program": "dft", "energy_above_hull_meV_per_atom": 202, "magnetic_order": "none"}, "notes_on_the_results": {"notes": ["Every transition is moved up by 1.38 eV, which makes the least direct gap 6.68 eV, as in HSE06. The band gap in HSE06 is 6.61 eV, and without phonons nothing is absorbed between the two.", "The transition across r²SCAN+rVV10's least direct gap, at the zone-boundary point k = (0.5, 0, 0), is forbidden or nearly so: its Kane energy 2|p|²/m is under 0.01 eV. The first transition at that point whose mean Kane energy is 1 eV or more lies 0.79 eV higher.", "Some polarisation reaches 1 per μm at 6.82 eV, and at 7.02 eV all of them do, a spread of 0.20 eV. The first polarisation lies along b and the last at 46° from a, 90° apart.", "Up to 14 eV, the mean ε₂, smoothed by 0.1 eV, has a peak of 4.8 at 8.0 eV.", "The remaining notes are on the crystal's structure and ground state.", "Its volume ends 5% smaller than in the measured structure from which it began."]}, "run_times": {"this_property": ["HSE06 single point with band energies (60 atoms, 12 k-points, bands at 7 k-points): 42 s on 16 vCPUs (AMD EPYC).", "r²SCAN+rVV10 single point with independent-particle optics (60 atoms, 36 k-points, 18-point k-mesh for the optics, 272 bands, k·p interpolation between the k-points): 58 s on 16 vCPUs (AMD EPYC).", "r²SCAN+rVV10 single point with independent-particle optics (60 atoms, 36 k-points, 1 k-point for the optics, 97 empty bands): 30 s on 16 vCPUs (AMD EPYC).", "Together these used 35 vCPU-minutes."]}}